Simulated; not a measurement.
{"formula": "K2NaCrCl6", "space_group": "Fm-3m", "property": "band gap", "method": {"name": "HSE06, without phonons or spin–orbit coupling", "program": "dft", "known_error": "In our tests on 44 magnetic insulators of 3d metals, HSE06 missed the measured gap, mostly an edge of absorption, by 0.7 eV on average, and was usually too wide."}, "notes": ["Whether the gap is direct is judged in the zone of the magnetic cell, which is twice as large as the crystal's primitive cell and folds its bands.", "Excitations within a partly filled d shell can absorb light far below this gap.", "The remaining notes are on the crystal's structure and ground state.", "r²SCAN+U+rVV10 can choose the wrong magnetic order, or give one to a crystal that really has none."], "structure": {"cell": {"a": 9.971}, "sites": [["K", "8c", 0.25, 0.25, 0.25], ["Na", "4a", 0, 0, 0], ["Cr", "4b", 0.5, 0.5, 0.5], ["Cl", "24e", 0.265, 0, 0]], "relaxed_in": "r²SCAN+U+rVV10 (U = 1 eV on Cr)", "starting_structure": "a calculated one from the Materials Project"}, "values": {"band_gap_eV": 3.89, "gap_type": "indirect", "least_direct_gap_eV": 3.93, "sizes_of_the_largest_moments_within_atomic_spheres_μB": {"Cr": 2.74}}, "ground_state": {"method": "r²SCAN+U+rVV10", "program": "dft", "energy_above_hull_meV_per_atom": 16, "band_gap_eV": 2.84, "magnetic_order": "antiferromagnetic"}, "notes_on_the_results": {"notes": ["The remaining notes are on the crystal's structure and ground state.", "The spins lie 7.1 Å or more apart and hardly couple, so they would be paramagnetic at all but the lowest temperatures."]}, "run_times": {"this_property": ["HSE06 single point with band energies (20 atoms, 3×3×3 k-mesh, bands at 5 k-points, spin-polarised): 52 s on 16 vCPUs (Intel Xeon)."]}}